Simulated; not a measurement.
{"formula": "SrSnO3", "space_group": "Pnma", "property": "effective masses", "method": {"name": "r²SCAN without spin–orbit coupling or phonons, as the bare bands' conductivity masses, averaged over each edge's carriers at 300 K", "program": "The DFT code and BoltzTraP2 26.3.1", "known_error": "In our tests against HSE06 with spin–orbit coupling, r²SCAN's mean masses were 8% off for the electrons of 12 semiconductors and 13% off for the holes of nine, which were mostly too light."}, "notes": ["A carrier's mass is the harmonic mean over directions.", "The distance to the next band is the least at one k-point, among the states within 0.1 eV of the edge.", "Coordinates of k are in the reciprocal axes of the conventional cell.", "The remaining notes are on the crystal's structure and ground state.", "The gap in r²SCAN is typically 20 to 30% too narrow, by our tests."], "structure": {"cell": {"a": 5.73, "b": 8.09, "c": 5.72}, "sites": [["Sr", "4c", 0.0272, 0.25, 0.4945], ["Sn", "4a", 0, 0, 0], ["O", "4c", 0.4863, 0.25, 0.5671], ["O", "8d", 0.217, 0.5353, 0.7166]], "relaxed_in": "r²SCAN", "starting_structure": "a measured one from the Crystallography Open Database"}, "values": {"electron_mass_mₑ": 0.37, "electron_masses_by_direction_mₑ": {"along a": 0.33, "along b": 0.38, "along c": 0.4}, "electron_density_of_states_mass_mₑ": 0.36, "effective_density_of_conduction_states_at_300_K_per_cm3": 5.5e+18, "conduction_bottom_at": "Γ", "distance_to_the_next_conduction_band_eV": 2.88, "hole_mass_mₑ": 2.1, "hole_masses_by_direction_mₑ": {"along c": 1.9, "along b": 2.0, "along a": 2.4}, "hole_density_of_states_mass_mₑ": 3.8, "effective_density_of_valence_states_at_300_K_per_cm3": 1.8e+20, "valence_top_at": "zone-boundary point k = (0.5, 0, 0.5)", "distance_to_the_next_valence_band_eV": 0.0}, "ground_state": {"method": "r²SCAN", "program": "dft", "energy_above_hull_meV_per_atom": 0, "magnetic_order": "none"}, "notes_on_the_results": {"notes": ["Two bands meet at the valence top."]}, "run_times": {"this_property": ["r²SCAN single point with band energies, 6 runs (20 atoms, 36 k-points): from 5 s (bands at 45 k-points) to 41 s (bands at 252 k-points) on 16 vCPUs (AMD EPYC), summing to 1.9 min.", "BoltzTraP2, band interpolation and Boltzmann transport (20 atoms, 11 bands, 581 irreducible k-points): 20 s on 4 vCPUs (AMD EPYC).", "Together these used 32 vCPU-minutes."]}}